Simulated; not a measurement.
{"formula": "VAuGa", "space_group": "C2/m", "property": "band gap", "method": {"name": "HSE06, without phonons or spin–orbit coupling", "program": "dft", "known_error": "In our tests HSE06 closed several narrow gaps, of up to 0.3 eV, and an optical one of 0.75 eV. A zero can also be false where the real crystal has a lower symmetry."}, "notes": ["The remaining notes are on the crystal's structure and ground state.", "r²SCAN can give a metal moments that are too large, or that the real one lacks, and can choose the wrong order.", "r²SCAN's large moments on V made several metals' volumes over 5% too large in our tests."], "values": {"band_gap_eV": 0.0}, "structure": {"cell": {"a": 12.911, "b": 3.625, "c": 4.043, "beta": 96.11}, "sites": [["V", "2a", 0, 0, 0], ["V", "2d", 0, 0.5, 0.5], ["Au", "4i", 0.164, 0, 0.5743], ["Ga", "4i", 0.3459, 0, 0.9383]], "relaxed_in": "r²SCAN", "starting_structure": "a calculated one from the Alexandria database"}, "ground_state": {"method": "r²SCAN", "program": "dft", "energy_above_hull_meV_per_atom": 0, "band_gap_eV": 0.0, "band_gap_with_spin_orbit_eV": 0.0, "magnetic_order": "antiferromagnetic"}, "run_times": {"this_property": ["HSE06 single point with band energies (12 atoms, 98 k-points, bands at 13 k-points, spin-polarised): 2.9 min on 16 vCPUs (Intel Xeon).", "HSE06 single point (12 atoms, 98 k-points, spin-polarised): 62 s on 16 vCPUs (Intel Xeon).", "Together these used 63 vCPU-minutes."]}}